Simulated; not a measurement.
{"step": "AlH3* + CuCl* → AlH3Cl* + Cu*", "face": "η₂-CuAl(001)", "about": "Part of a network of reactions for the thermal atomic layer deposition of CuAl on itself. The slab was cut from the crystal at rev-vdW-DF2's lattice (a = 12.064, b = 4.085, c = 6.914 Å), and is 11.3 Å thick, with its lowest 70% of atoms held and Al and Cu outermost. That cell is monoclinic, with β = 124.9°. In rev-vdW-DF2 it had the lowest surface energy of 43 endings of 6 low-index faces that aren't polar, each in its smallest cell, at chemical potentials midway between those of the film's equilibria with its two neighbouring solids. In rev-vdW-DF2's tests of this slab with Cl, CO and an adatom, a finer k-mesh than the energies' moved an energy of adsorption by up to 0.02 eV (1.6%), a wider cell (where the site was the same) by 0.01 eV (1.1%), and more held layers by 0.05 eV (3.6%), where the percentages are of those energies' mean size. The film is taken to be this form of the crystal, though it may grow in another, or be amorphous.", "method": "Plane-wave PAW DFT in our DFT code. rev-vdW-DF2 made the structures and vibrations, from starts that learned potentials proposed, and r²SCAN+rVV10, optB88-vdW and RPBE are single points on those structures. optB88-vdW is close kin to rev-vdW-DF2, so their agreement shows little, and RPBE has no dispersion, so it binds large fragments too weakly. A star marks what is adsorbed. Each fragment is alone in its cell on a clean face, where a film that grows is crowded and rough. Energies are electronic, with no zero-point energy unless they say so. The slab is Al60Cu55, with its lowest 80 atoms held, in a cell of 1.23 nm² by 27.5 Å, with a dipole correction. Its k-mesh is 2×2 shifted for structures and 3×3 shifted for energies, which are extrapolated from a Gaussian smearing of 0.2 eV. Each energy had a search for lower electronic states. rev-vdW-DF2's also tested for a magnet, and the other methods have spin only where it found one. Wavenumbers are with the slab held still, so by the reduced mass the stretch of a bond to one of its atoms is too low, by up to about half where that atom is much the lighter. Reactants and products are each at their lowest found, and apart, from runs that aren't among those timed here. For a metal complex that any cycle doses, a whole silane, H2, O2, O3 and N2O, that is only among the forms in which it lands from the gas. Atoms count as bonded within 1.22 times the sum of their covalent radii plus 0.1 Å, and hollows of different stacking aren't told apart.", "search": "The learned potential PET-MAD began 18 scans and 40 guesses with the bonds half made, and refined the lowest, which it also tried at 24 other places. Another learned potential climbed from 32 copies of the lowest tops. DFT tried 2 of the lowest paths, and a lower one may exist. Moves between sites and conformers are taken to be faster than the step. One calculator jumped between all these structures, which is the likely cause of any warning on its trajectory's energy.", "known_errors": ["Against 15 barriers of small molecules on Ru, Rh, Ir and NiAl, derived from measurements (three are those of functionals that match molecular beams, one of them RPBE), the mean absolute error was 0.41 eV (46% of the mean size) in rev-vdW-DF2, 0.50 (55%) in r²SCAN+rVV10, 0.35 (39%) in optB88-vdW and 0.16 (18%) in RPBE. On average rev-vdW-DF2 put the 7 from the gas 0.56 eV (77%) too low, the 5 splittings on the surface 0.29 eV (31%) too low and the 3 recombinations 0.28 eV (22%) too high. In rev-vdW-DF2, 29 differences between them of over 0.2 eV (0.87 on average) were 58% off, and 86% had the right sign. So rev-vdW-DF2 missed our pass mark (0.2 eV and 25%, with differences under 50% off and 85% right in sign). RPBE met it. Trends between faces are barely tested. No measured case had a halogen, a precursor or a large ligand, or was on Mo or a silicide.", "In all 26 whole reactions that were checked against tabulated enthalpies (of metal halides, carbonyls and RuO₄), all four methods put the way from the gaseous precursor to the film too far uphill, by a mean 1.6 to 1.9 eV a molecule (47% to 57% of the mean size). Their spread doesn't show this error, and how it's shared among the steps is unknown.", "A random 162 steps were searched again on PET-MAD alone, about three times as hard and from another seed. In rev-vdW-DF2 its top was over 0.1 eV lower (about 14% of a typical barrier) in 24, and that much higher in 11. Only 10 of the lower ones were converged saddles that lead to the products, and those were at most 0.5 eV lower.", "As a test of the program alone, VASP made r²SCAN+rVV10 single points on the same structures for 1099 steps of smaller fragments without spin. Its barriers differed from our DFT code's by a mean 0.004 eV (0.6% of their mean size), and by at most 0.03."], "outcome": "The top is a saddle that was converged on DFT's forces, with a negative curvature along its mode. DFT relaxations from its two sides gave the structures before and after it. Those could stop at 0.05 eV/Å, so either may be a shelf and no true minimum.", "reaction_energy_eV": {"rev-vdW-DF2": 0.06, "r²SCAN+rVV10": 0.15, "optB88-vdW": 0.02, "RPBE": -0.03, "range": "0.18 eV, of values near zero (0.13 eV without RPBE)", "signs": "too near zero to tell"}, "in_rev-vdW-DF2": {"apart": {"AlH3*": "Al to 3 Al and 2 Cu; H to 1 Al (×2)", "CuCl*": "Cu to 3 Al and 2 Cu; Cl to 1 Al", "AlH3Cl*": "Al to 3 Al and 2 Cu; H to 1 Al (×3)", "Cu*": "Cu to 3 Al and 2 Cu"}, "along_the_path": {"before": {"eV_against_the_top_on_the_structures_mesh": -0.59, "parting_Cu5–Cl6_Å": 2.24, "forming_Al1–Cl6_Å": 5.98, "bonded": "Al to 3 Al and 2 Cu; H to 1 Al (×3); Cu to 3 Al and 2 Cu; Cl to 1 Al"}, "top": {"eV_against_the_top_on_the_structures_mesh": 0.0, "parting_Cu5–Cl6_Å": 2.15, "forming_Al1–Cl6_Å": 3.82, "bonded": "Al to 3 Al and 2 Cu; H to 1 Al (×3); Cu to 3 Al and 2 Cu"}, "after": {"eV_against_the_top_on_the_structures_mesh": -0.68, "parting_Cu5–Cl6_Å": 4.58, "forming_Al1–Cl6_Å": 2.13, "bonded": "Al to 3 Al and 2 Cu; H to 1 Al (×3); Cu to 3 Al and 2 Cu"}}, "at_the_top": {"bonds_to_the_slab_Å": {"Al1–Cu(s)": [2.5, 2.68], "Al1–Al(s)": [2.62, 2.62, 2.78], "H2–Al(s)": [1.86], "H3–Al(s)": [1.8], "H4–Al(s)": [1.86], "Cu5–Cu(s)": [2.45, 2.57], "Cu5–Al(s)": [2.55, 2.58, 2.58]}, "own_bonds_Å": {"Al1–H2": 1.71, "Al1–H3": 1.69, "Al1–H4": 1.71, "Cu5–Cl6": 2.15}, "bader_charge_e": -1.34, "bader_charges_e": {"Al1": 1.94, "H2": -0.82, "H3": -0.83, "H4": -0.82, "Cu5": -0.24, "Cl6": -0.57}, "work_function_eV": {"clean": 4.09, "with_it": 4.75}, "d_band_centre_of_the_bonded_atoms_when_clean_eV": -3.7, "largest_move_of_a_slab_atom_Å": 0.21, "wavenumbers_cm-1": "35i 18 94 95 137 165 231 246 339 505 520 600 831 906 1131 1359 1394 1465", "structure_Å": "Al1 0.00 0.00 1.38; H2 -1.55 0.58 1.82; H3 0.85 1.43 1.65; H4 1.25 -1.07 1.82; Cu5 -2.26 -3.82 1.14; Cl6 -1.76 -2.95 3.04; Cu(s) 0.00 -0.01 -1.13; Al(s) 1.23 2.08 0.02; Cu(s) -1.12 -1.91 -0.14; Al(s) 1.42 -1.81 0.12; Al(s) -2.27 0.37 0.12; Cu(s) -2.26 -3.83 -1.32; Al(s) -0.05 -4.15 -0.15; Al(s) -3.61 -2.04 -0.15; Al(s) -3.46 -5.85 0.16"}}, "run_times": ["a search for a fragment's poses with the learned potential PET-MAD (119 atoms): 292 s on 16 vCPUs (Intel Xeon).", "a search for a step's saddles with the learned potential PET-MAD (121 atoms): 1,679 s on 16 vCPUs (AMD EPYC).", "rev-vdW-DF2 search for a saddle and its ends in our DFT code, with the learned potential PET-MAD choosing the steps (121 atoms): 1,969 s on 16 vCPUs (Intel Xeon).", "rev-vdW-DF2 relaxation of a slab in our DFT code (115 atoms): 109 s on 16 vCPUs (Intel Xeon).", "rev-vdW-DF2 single point on a slab in our DFT code, with a search for lower electronic states, 3 runs (115 to 121 atoms): 61 to 696 s each on 16 vCPUs (AMD EPYC, Intel Xeon).", "r²SCAN+rVV10 single point on a slab in our DFT code, with a search for lower electronic states, 2 runs (115 to 121 atoms): 171 to 207 s each on 16 vCPUs (AMD EPYC).", "optB88-vdW single point on a slab in our DFT code, with a search for lower electronic states, 2 runs (115 to 121 atoms): 115 to 266 s each on 16 vCPUs (Intel Xeon).", "RPBE single point on a slab in our DFT code, with a search for lower electronic states, 2 runs (115 to 121 atoms): 43 to 124 s each on 16 vCPUs (AMD EPYC, Intel Xeon).", "searches for saddles and their ends with a learned potential, and not DFT (121 atoms): 25 s on one shared H100.", "rev-vdW-DF2 force constants of an adsorbate by finite differences in our DFT code (121 atoms): 1,952 s on 16 vCPUs (Intel Xeon)."]}